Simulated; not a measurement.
{"formula": "NbW3Fe8", "space_group": "P3m1", "property": "electric field gradients and quadrupole couplings", "method": {"name": "r²SCAN", "program": "dft", "known_error": "In our tests on 74 crystals, none a known magnet or with a U, 83 quadrupole couplings lay typically 10% from the measured ones, but small ones can be far off, and in four salts with nearly degenerate d orbitals Fe's Mössbauer splittings were mostly 1.6 to 3 times too large."}, "notes": ["The gradients are for atoms at rest. Vzz is the tensor's principal value of largest size. A coupling is the size of eQVzz/h, for the isotope's tabulated quadrupole moment Q (Stone, IAEA, INDC(NDS)-0833, 2021). A site's number counts its element's sites in the structure's order.", "Spin–orbit coupling is left out, which can move the gradients at and beside W. In our tests it moved some heavy elements' by next to nothing, and Bi's in Bi₂Se₃ by over half.", "We haven't compared a gradient at W1, W2 and W3 with measurement, so the known error doesn't cover it.", "The gradients are those of the magnetic state, whose order, uneven filling of the orbitals or slight distortion can give a site a gradient or an asymmetry that the structure's symmetry forbids. Where it makes a site's atoms differ, the largest is given. An NQR line leaves out the hyperfine field of that order, which would split it.", "The remaining notes are on the crystal's structure and ground state.", "r²SCAN puts the magnetic metals Cr, Fe and Co too low in energy beside many of their compounds, so one that has been made can seem unstable, most of all where that element is among its competing phases.", "r²SCAN can give a metal moments that are too large, or that the real one lacks, and can choose the wrong order."], "caution": "Some of these results are doubtful; see the notes after them.", "structure": {"cell": {"a": 4.811, "c": 7.861}, "sites": [["Nb", "1a", 0, 0, 0], ["W", "1a", 0, 0, 0.385], ["W", "1b", "1/3", "2/3", 0.4986], ["W", "1b", "1/3", "2/3", 0.8727], ["Fe", "1c", "2/3", "1/3", 0.4385], ["Fe", "1c", "2/3", "1/3", 0.9378], ["Fe", "3d", 0.497, 0.503, 0.1904], ["Fe", "3d", 0.8359, 0.1641, 0.6872]], "relaxed_in": "r²SCAN", "starting_structure": "a calculated one from the Alexandria database"}, "values": {"sites": {"Nb": {"Vzz_1e21_V_per_m2": 0.09, "asymmetry": 0.0, "Vzz_axis": "along c (towards a neighbouring W)", "isotope": "93Nb", "quadrupole_coupling_size_MHz": 0.709, "highest_NQR_line_MHz": 0.118}, "W1": {"Vzz_1e21_V_per_m2": -1.13, "asymmetry": 0.0}, "W2": {"Vzz_1e21_V_per_m2": -1.98, "asymmetry": 0.0}, "W3": {"Vzz_1e21_V_per_m2": -1.27, "asymmetry": 0.0}, "Fe1": {"Vzz_1e21_V_per_m2": -4.72, "asymmetry": 0.0}, "Fe2": {"Vzz_1e21_V_per_m2": -4.72, "asymmetry": 0.0}, "Fe3": {"Vzz_1e21_V_per_m2": -3.46, "asymmetry": 0.4}, "Fe4": {"Vzz_1e21_V_per_m2": -3.39, "asymmetry": 0.22}}}, "ground_state": {"method": "r²SCAN", "program": "dft", "energy_above_hull_meV_per_atom": 113, "magnetic_order": "ferromagnetic"}, "notes_on_the_results": {"notes": ["At Nb, a coarser mesh of k-points changes the gradient by 15%.", "By Löwdin's projections, Nb's d orbitals hold 4.45 electrons, and dxy + dx²−y² − (dxz + dyz)/2 − dz² is +0.01, with z along the axis of Vzz. These counts move charge from anions to cations, so they compare only between sites with like neighbours, and to about 0.03 electron. A positive imbalance makes Vzz more positive, but uneven p orbitals, which aren't counted, often outweigh it.", "At W1, W2, W3, Fe1, Fe2, Fe3 and Fe4, a coarser mesh of k-points may change the gradient by up to a quarter, or by 0.04 × 10²¹ V/m² where it is small."]}, "run_times": {"this_property": ["r²SCAN single point with electric field gradients, 2 runs (12 atoms, spin-polarised): 61 s (700 k-points) and 1.7 min (1,352 k-points) on 16 vCPUs (AMD EPYC).", "r²SCAN single point (12 atoms, 800 k-points, spin-polarised): 63 s on 16 vCPUs (AMD EPYC).", "Together these used 60 vCPU-minutes."]}}